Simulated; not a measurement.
{"formula": "NbPt3", "space_group": "P2_1/m", "property": "relaxed structure and ground state", "method": {"name": "revPBE", "program": "dft", "in_general": "The crystal is relaxed with density functional theory in a plane-wave PAW code, using revPBE, a GGA functional, with spin. DFT starts from a learned potential's guess (PET-MAD or PET-OMat) where that lies near the starting structure, and from the starting structure too where the guess goes far. A few collinear magnetic orders are tried wherever a moment survives, and the relaxation keeps the starting symmetry unless such an order lowers it. All this is at 0 K, for perfectly ordered crystals, without zero-point energy, spin–orbit coupling, a Hubbard U or long-range dispersion forces."}, "structure": {"cell": {"a": 4.946, "b": 5.625, "c": 9.43, "beta": 100.67}, "sites": [["Nb", "2e", 0.12, 0.25, 0.3779], ["Nb", "2e", 0.287, 0.25, 0.8725], ["Pt", "2e", 0.7078, 0.25, 0.1283], ["Pt", "2e", 0.8921, 0.25, 0.6245], ["Pt", "4f", 0.2085, 0.0015, 0.1227], ["Pt", "4f", 0.3807, 0.501, 0.6259]], "relaxed_in": "revPBE", "starting_structure": "a calculated one from the Materials Project", "before_relaxation": {"space_group": "P2_1/m", "cell": {"a": 4.908, "b": 5.582, "c": 9.37, "beta": 100.65}, "sites": [["Nb", "2e", 0.1201, 0.25, 0.3779], ["Nb", "2e", 0.2867, 0.25, 0.8724], ["Pt", "2e", 0.7069, 0.25, 0.1278], ["Pt", "2e", 0.8907, 0.25, 0.6246], ["Pt", "4f", 0.2083, 0.0016, 0.1228], ["Pt", "4f", 0.3809, 0.5009, 0.6259]]}}, "values": {"volume_Å3_per_atom": 16.11, "density_g_per_cm3": 17.47, "formation_energy_eV_per_atom": -0.667, "band_gap_eV": 0.0, "magnetic_order": "none"}, "notes_on_the_results": {"notes": ["Relaxed NbPt₃: space group P2_1/m, 16 atoms in the primitive cell, 16.11 Å³ per atom, 17.47 g/cm³", "Neighbours: Nb1 has 12 Pt at 2.77 to 2.89 Å [anticuboctahedron]. Nb2 has 12 Pt at 2.75 to 2.88 Å [cuboctahedron]. Pt1 has 8 Pt (2 at 2.81, 2 at 2.83 and 4 at 2.85 Å) and 4 Nb (3 at 2.81 and 1 at 2.88 Å) [cuboctahedron]. Pt2 has 4 Nb (1 at 2.75, 1 at 2.77 and 2 at 2.81 Å) and 8 Pt at 2.80 to 2.90 Å [anticuboctahedron]. Pt3 has 8 Pt at 2.80 to 2.89 Å and 4 Nb at 2.83 to 2.89 Å [cuboctahedron]. Pt4 has 8 Pt at 2.80 to 2.90 Å and 4 Nb (2 at 2.83, 1 at 2.84 and 1 at 2.85 Å) [anticuboctahedron]. The shortest Nb–Nb distance is 3.95 Å.", "Formation energy: −0.667 eV per atom, from bcc Nb (space group Im-3m) and fcc Pt (space group Fm-3m).", "Magnetism: no moments. No lower state came from starting with parallel or opposed spins.", "Band gap (revPBE): none, so it is a metal. The density of states at the Fermi level, averaged over about 0.1 eV, is 0.46 per eV per atom."]}, "run_times": {"this_calculation": ["revPBE single point, 3 runs (16 atoms): from 11 s (120 k-points, light settings) to 13 s (36 k-points, spin-polarised) on 4 vCPUs (AMD EPYC), summing to 36 s.", "revPBE single point, 9 runs: from 8 s (16 atoms, 120 k-points, spin-polarised, light settings) to 53 s (32 atoms, 70 k-points, spin-polarised, light settings) on 16 vCPUs, summing to 2.8 min.", "revPBE relaxation (16 atoms, 168 k-points, 6 steps): 50 s on 16 vCPUs (Intel Xeon).", "revPBE single point with band energies (16 atoms, 192 k-points, bands at 267 k-points): 34 s on 16 vCPUs (Intel Xeon).", "Together these used 70 vCPU-minutes."]}}